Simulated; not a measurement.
{"formula": "Fe", "space_group": "Im-3m", "property": "magnetocrystalline anisotropy and orbital moments", "method": {"name": "r²SCAN with spin–orbit coupling, by second variation with a local stand-in for r²SCAN's exchange–correlation kernel in the spins' response", "program": "dft", "known_error": "On 20 ferromagnetic metals in our tests, given their measured structures and orders, it had the measured easy direction for 15 and the anisotropy constant within a factor of two for 10, but another order can reverse its sign."}, "notes": ["These values belong to the calculated collinear order, which may well not be the real one, and another order would have others.", "The finest k-mesh has 9,000 points, with 34 empty bands and a smearing of 0.1 eV.", "By its cubic symmetry the crystal has no anisotropy of second order.", "The remaining notes are on the crystal's structure and ground state.", "r²SCAN can give a metal moments that are too large, or that the real one lacks, and can choose the wrong order."], "caution": "Some of these results are doubtful; see the notes after them.", "structure": {"cell": {"a": 2.867}, "sites": [["Fe", "2a", 0, 0, 0]], "relaxed_in": "r²SCAN", "starting_structure": "a calculated one from the Alexandria database"}, "values": {"anisotropy_constant_MJ_per_m3": null}, "ground_state": {"method": "r²SCAN", "program": "dft", "energy_above_hull_meV_per_atom": 0, "magnetic_order": "ferromagnetic"}, "notes_on_the_results": {"notes": ["The cell in which it was calculated lacks the crystal's cubic symmetry, so the constant below is only that cell's error, and isn't given as a value.", "Spin–orbit coupling is added to the collinear state by second variation. In r²SCAN the spin moments within atomic spheres are Fe 2.82 μB. The net spin moment gives μ₀M = 2.64 T.", "The easiest direction comes out as [0 1 −1]. Spins along [011] cost 0.0000 meV per magnetic atom more, and along a, the hardest, 0.0002. The barrier between the first two is K = 0.0000 MJ/m³, to within about 0.0298 from the k-points and their smearing. K is too near its error, so which direction is easier isn't settled.", "In meV per magnetic atom, the energy along [011] less that along [0 1 −1] is made of +0.0000 from spin–orbit coupling in second variation and +0.0000 from the dipolar fields of every atom's moment (without a sample's shape). Half the change in each element's spin–orbit energy is Fe +0.0000. That would add up to the first part if second order were exact.", "Orbital moments within atomic spheres, in second variation, with the spins along [0 1 −1] and then along [011], and positive where parallel to the atom's spin: Fe 0.036 and 0.036 μB.", "The anisotropy field 2|K|/M would be 0.0000 T and the hardness 0.00, but no field, magnetic hardness or energy product is given as a value, since K's sign isn't settled.", "The remaining notes are on the crystal's structure and ground state.", "The crystal's relaxation moved far from the starting structure.", "The crystal's relaxation began in space group Fmm2 with 3 atoms in the primitive cell, and ended within 0.03 Å of the higher symmetry of space group Im-3m."]}, "run_times": {"this_property": ["r²SCAN single point with force-theorem magnetic anisotropy (3 atoms, 1,125 k-points, spin-polarised): 31 s on 4 vCPUs (AMD EPYC).", "r²SCAN single point with force-theorem magnetic anisotropy (3 atoms, 1,125 k-points, 9,000-point k-mesh for the non-self-consistent bands, spin-polarised): 46 s on 16 vCPUs (Intel Xeon).", "pymatgen, Ewald sums of magnetic dipoles: 1 s on 4 vCPUs (AMD EPYC).", "Together these used 14 vCPU-minutes."]}}